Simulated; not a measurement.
{"formula": "YBi2InO6", "space_group": "P2_1/c", "property": "lattice thermal conductivity", "of": {"temperature_K": 300}, "method": {"name": "the phonons' Boltzmann equation with three-phonon, four-phonon and isotope scattering, and wave-like tunnelling between branches, on forces from r²SCAN", "program": "The DFT code, phono3py 4.13 and FourPhonon 1.3, with our own scripts for the force constants", "known_error": "In our test of r²SCAN near 300 K on 44 crystals that are bonded in three dimensions, it lay typically 13% above single crystals' measured values and 50% above polycrystals', and one in ten was off by a factor of 2."}, "notes": ["The crystal is taken as perfectly ordered, and any mixing of its elements on one kind of site, as in a solid solution, would usually lower the conductivity, and greatly if their masses differ widely.", "The conductivity is a mean over directions, for the perfect lattice as it is at 0 K, whether or not that survives to this temperature.", "The force constants were fitted to the forces in 70 randomly displaced supercells, with Born charges found by perturbation theory with r²SCAN.", "The strongest bonds set the cubic forces' share, which says little of a loosely held atom.", "The carriers' medians are weighted by the heat that each mode carries, and that of the free path needn't be the product of the other two. These medians follow whichever modes still carry the heat, so more scattering can raise them.", "Branches are counted from the lowest at each wavevector.", "The phonons' mesh has 315 wavevectors, and a listed mode's share of the heat is that of all its equivalent wavevectors together. The modes nearest Γ also stand for the longer waves that the mesh misses, so their shares, and those of the lowest frequencies, depend on the mesh.", "Tunnelling between branches is in the conductivity, and is left out of the shares of the heat and of the medians.", "Wavevectors q are in the reciprocal axes of the conventional cell.", "The vibrations are calculated without spin–orbit coupling, which can shift them with such heavy atoms.", "The remaining notes are on the crystal's structure and ground state.", "With spin–orbit coupling a gap in r²SCAN is usually too narrow, so it needn't be nearer the real one than the gap without."], "values": {"conductivity_W_per_m_K": 3.6, "conductivity_by_axis_W_per_m_K": {"a": 3.7, "b": 3.3, "c": 3.7}, "isotopically_pure_conductivity_W_per_m_K": 3.6, "conductivity_in_100_nm_grains_W_per_m_K": 2.6, "conductivity_by_axis_within_one_100_nm_grain_W_per_m_K": {"a": 2.6, "b": 2.5, "c": 2.7}, "frequency_below_which_heat_is_carried_in_100_nm_grains_cm-1": {"50%": 70, "90%": 201}, "percent_of_heat_by_the_lowest_three_branches_in_100_nm_grains": 45, "lattice_thermal_diffusivity_mm2_per_s": 1.5, "isochoric_heat_capacity_MJ_per_m3_K": 2.44, "heat_carriers": {"median_free_path_nm": 30, "median_speed_km_per_s": 2.3, "median_lifetime_ps": 14, "percent_of_heat_capacity_that_carries_half_the_heat": 0.6}, "frequency_below_which_heat_is_carried_cm-1": {"50%": 47, "90%": 179}, "percent_of_heat_by_frequency_cm-1": {"0 to 25": 15, "25 to 50": 36, "50 to 75": 16, "75 to 100": 9, "100 to 125": 4, "125 to 150": 6, "150 to 175": 3, "175 to 200": 3, "200 to 225": 2, "225 to 250": 2, "over 250": 4}, "percent_of_heat_by_branch": {"1": 17, "2": 21, "3": 22, "4": 2, "5": 3, "6": 2, "7 to 60": 33}, "modes_that_carry_the_most_heat": [{"branch": 3, "at": "q = (1/9, 0, −1/5)", "equivalent_wavevectors": 2, "frequency_cm-1": 38, "speed_km_per_s": 4.8, "lifetime_ps": 36, "percent_of_heat": 4.2}, {"branch": 3, "at": "q = (1/9, 0, 0)", "equivalent_wavevectors": 2, "frequency_cm-1": 41, "speed_km_per_s": 4.8, "lifetime_ps": 31, "percent_of_heat": 3.8}, {"branch": 3, "at": "q = (0, 1/7, 0)", "equivalent_wavevectors": 2, "frequency_cm-1": 39, "speed_km_per_s": 4.8, "lifetime_ps": 26, "percent_of_heat": 3.4}, {"branch": 2, "at": "q = (0, 0, 1/5)", "equivalent_wavevectors": 2, "frequency_cm-1": 24, "speed_km_per_s": 2.9, "lifetime_ps": 71, "percent_of_heat": 3.1}, {"branch": 3, "at": "q = (1/9, 1/7, −1/5)", "equivalent_wavevectors": 4, "frequency_cm-1": 53, "speed_km_per_s": 4.0, "lifetime_ps": 18, "percent_of_heat": 2.6}, {"branch": 3, "at": "q = (0, 0, 1/5)", "equivalent_wavevectors": 2, "frequency_cm-1": 37, "speed_km_per_s": 4.0, "lifetime_ps": 29, "percent_of_heat": 2.4}, {"branch": 1, "at": "q = (1/9, 0, −1/5)", "equivalent_wavevectors": 2, "frequency_cm-1": 18, "speed_km_per_s": 2.5, "lifetime_ps": 65, "percent_of_heat": 2.0}, {"branch": 3, "at": "q = (1/9, 1/7, 0)", "equivalent_wavevectors": 4, "frequency_cm-1": 52, "speed_km_per_s": 3.6, "lifetime_ps": 17, "percent_of_heat": 2.0}], "heat_capacity_weighted_anharmonic_linewidth_percent_of_frequency": 2.8, "cubic_forces_at_classical_thermal_displacements_percent_of_harmonic": 16, "four_phonon_percent_of_heat_carrying_phonons_scattering": 15, "tunnelling_percent_of_conductivity": 13}, "structure": {"cell": {"a": 5.666, "b": 6.14, "c": 10.007, "beta": 124.36}, "sites": [["Y", "2a", 0, 0, 0], ["Bi", "4e", 0.2351, 0.0351, 0.7475], ["In", "2d", 0.5, 0, 0.5], ["O", "4e", 0.1117, 0.1774, 0.4399], ["O", "4e", 0.2729, 0.6872, 0.4354], ["O", "4e", 0.3957, 0.0491, 0.2554]], "relaxed_in": "r²SCAN", "starting_structure": "a calculated one from the Alexandria database"}, "ground_state": {"method": "r²SCAN", "program": "dft", "energy_above_hull_meV_per_atom": 57, "magnetic_order": "none"}, "notes_on_the_results": {"notes": ["The conductivity would be 17% higher without four-phonon scattering, and unchanged in the relaxation-time approximation.", "Our own correction for the longest sound waves, which phono3py's mesh samples poorly, gives 15% of the conductivity.", "The grains' walls are taken to scatter every phonon. The conductivity in grains includes 0.46 W/(m K) of tunnelling, which was calculated again with the walls' scattering added to the modes' widths. The values by axis within one grain include tunnelling.", "Tunnelling isn't calculated again for the mean values without four-phonon scattering and with one isotope of each element, but is held at 0.46 W/(m K).", "By the fitted force constants, the lowest optical mode at Γ is 68 cm⁻¹, moving the atoms mostly along b, with 79% of its kinetic energy on Bi and 12% on Y; and the lowest mode of the waves that double the cell, at q = (1/2, 1/2, 1/2), is 35 cm⁻¹, with 75% of its kinetic energy on Bi and 10% on O. Under 40 cm⁻¹ the fit can be off by tens of cm⁻¹, and can hide a weak instability. A mode can be low because its atoms are heavy, so these shares needn't show which atom is held most loosely.", "A separate calculation of its harmonic spectrum, by frozen waves, found no imaginary mode at its own wavevectors.", "The remaining notes are on the crystal's structure and ground state.", "Without spin–orbit coupling, a wide gap in r²SCAN of an oxide of Bi is typically within about 10% of the measured edge of absorption."]}, "run_times": {"this_property": ["Drawing of randomly displaced supercells: 2 s on 4 vCPUs (Intel Xeon).", "r²SCAN single point, 64 runs: from 7 s (60 atoms, 6 k-points) to 50 s (100 atoms, 6 k-points) on 16 vCPUs, summing to 18 min.", "r²SCAN single point, 10 runs: from 22 s to 26 s (both of those: 60 atoms, 4 k-points) on 4 vCPUs (Intel Xeon), summing to 4.2 min.", "r²SCAN DFPT permittivity and Born charges with their ground state (20 atoms, 36 k-points, further k-points of its own for the field's response): 19 s on 16 vCPUs (Intel Xeon).", "phono3py and FourPhonon, phonon Boltzmann transport with three-phonon scattering and randomly sampled four-phonon processes, after a fit of force constants to given forces (20 atoms, 315 three-phonon q-points): 5.5 min on 16 vCPUs (AMD EPYC).", "Together these used 6.5 vCPU-hours."]}}